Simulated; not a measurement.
{"formula": "Sr3Ni4Ga4", "space_group": "I-43m", "property": "orbital make-up of the electronic states", "method": {"name": "r²SCAN, with Löwdin's projections of the states", "program": "our DFT code", "known_error": "In our tests on 61 crystals, our DFT code and VASP agreed within 0.05 eV on a centre and 1 point on a share nine times in ten, but another choice of orbitals often changes a share by 10 to 60% of itself, and typically moves a centre by 0.1 eV, or by 0.3 for an early metal's d and 0.7 for a metal's p."}, "notes": ["Our DFT code projects the states on free atoms' orbitals, made orthogonal by Löwdin's method, and our own script averages over energy, so counts and shares are approximate.", "A shell's centre is the mean energy of the middle 80% of its filled states, over all its element's atoms, and its marks are the means around their 10% and 90% points. Its count includes its share of the bonds, so a formally empty shell has one too.", "Energies are from the Fermi level, and states are counted down to −12 eV, or −17 for Ga 4s and Ga 4p. A shell may have gaps between its marks, so its centre is a mean and needn't be a level. Weight in a distant band can pull a mark far out, and the centre too.", "Densities of states are of both spins, and are converged to about 5%, except beside narrow peaks and in dips. Those at the Fermi level are averaged over about 0.1 eV, so beside a steep edge they take in its tail.", "The rest of the states lies in shells that aren't named, such as most elements' outer s, or in no orbital, as between the atoms. Most metals' empty p shells aren't projected on, so their neighbours' counts and shares take in part of that weight.", "The empty d shell of Sr is projected on for the shares, and not for the counts.", "The d shell of Sr is wide enough to take in part of the neighbours' states, so its weight at the Fermi level can be too high."], "structure": {"cell": {"a": 7.525}, "sites": [["Sr", "6b", 0, 0.5, 0.5], ["Ni", "8c", 0.1208, 0.1208, 0.1208], ["Ga", "8c", 0.3056, 0.3056, 0.3056]], "relaxed_in": "r²SCAN", "starting_structure": "a calculated one from the Open Quantum Materials Database"}, "values": {"filled_shells": {"Ni 3d": {"electrons_per_atom": 8.9, "centre_eV": -1.82, "lower_mark_eV": -3.0, "upper_mark_eV": -0.9}, "Ga 4s": {"electrons_per_atom": 1.5, "centre_eV": -6.31, "lower_mark_eV": -7.7, "upper_mark_eV": -2.6}, "Ga 4p": {"electrons_per_atom": 2.7, "centre_eV": -2.14, "lower_mark_eV": -4.4, "upper_mark_eV": -0.4}}, "states_at_the_fermi_level_per_eV_per_atom": 0.48, "mean_states_per_eV_per_atom_in_ranges_from_the_fermi_level": {"−1.5 to 0 eV": 1.07, "−0.3 to 0 eV": 0.62, "0 to 0.3 eV": 0.42, "0 to 1.5 eV": 0.44}, "shares_at_the_fermi_level_percent": {"Ga 4p": 35, "Ni 3d": 34, "Sr 4d": 19, "Ga 4s": 4, "the rest": 8}, "states_at_the_fermi_level_per_eV_per_atom_of_its_element": {"Sr 4d": 0.33, "Ni 3d": 0.45, "Ga 4s": 0.057, "Ga 4p": 0.46}}, "ground_state": {"method": "r²SCAN", "program": "our DFT code", "energy_above_hull_meV_per_atom": 13, "magnetic_order": "none"}, "notes_on_the_results": {"notes": ["Within 1.5 eV of the Fermi level the density of states, per eV and atom and averaged over about 0.1 eV, is highest (3.27) at −1.40 eV. It stays above half of that from −1.68 to −1.23 eV, which reaches beyond those 1.5 eV. Within 1.5 eV of the Fermi level it is lowest (0.21) at +1.45 eV."]}, "run_times": {"this_property": ["Our DFT code, r²SCAN single point with density of states, 2 runs (11 atoms, 7×7×7 k-mesh, 13×13×13 k-mesh for the density of states): 21 to 23 s each on 16 vCPUs (AMD EPYC).", "Of these, the runs added for the analysis of the shells (methods run: r²SCAN) used 6.1 vCPU-minutes.", "Of these, the runs added for the analysis of the Fermi level (methods run: r²SCAN) used 5.6 vCPU-minutes.", "A calculation may also rest on runs that weren't added for it."]}}